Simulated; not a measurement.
{"formula": "Pt2InBi", "space_group": "P-6m2", "property": "optical response and colour of a metal", "method": {"name": "r²SCAN", "program": "dft", "known_error": "In our tests on 21 metals, its reflectance near 633 nm missed the measured one by 4 percentage points in the median, but by 19 to 28 in copper, TiN and AuAl₂, and in an earlier test by 38 in VN."}, "notes": ["The spectrum is that of independent particles, without local fields or spin–orbit coupling. The free electrons' damping isn't calculated, but taken as 0.1 eV. The transitions between bands are smeared by 0.1 eV, and their lifetimes, which would smooth peaks and dips, are left out.", "A reflectance is a flat surface's at normal incidence, and the colour is that of its mirror reflection in daylight. They and ε are means over polarisations. The film is free-standing and has that mean ε, and the sunlight is AM1.5G. The sphere is far smaller than the wavelength, and a value for a range is a mean over photon energy. The dip is the lowest clear local minimum from 390 to 750 nm, and its place is only rough.", "The lowest plasmon is taken as the first energy at which ε₁ rises through zero with an ε₂ under 2, or under 5 if that zero is sharp. The strongest peak of energy loss can lie far higher. Over 8 eV ε₁ often grazes zero, so the plasmon can be many eV wide, and another zero could have counted. Its energy hasn't been tested against measurement."], "structure": {"cell": {"a": 4.247, "c": 5.517}, "sites": [["Pt", "2g", 0, 0, 0.2444], ["In", "1c", "1/3", "2/3", 0], ["Bi", "1f", "2/3", "1/3", 0.5]], "relaxed_in": "r²SCAN", "starting_structure": "a calculated one, made by putting other elements into a structure from the Materials Project or the Crystallography Open Database and relaxing it with the learned potential PET-OMat"}, "values": {"unscreened_plasma_energy_of_free_electrons_eV": 6.28, "least_unscreened_plasma_energy_over_polarisations_eV": 4.6, "polarisation_of_plasmon_and_onset": "across c", "lowest_plasmon_eV": 12.02, "interband_onset_eV": null, "reflectance_percent": {"450 nm": 53, "550 nm": 65, "633 nm": 64, "650 nm": 65}, "permittivity_at_633_nm": {"ε1": -7.8, "ε2": 23}, "dip_in_reflectance": {"wavelength_nm": 450, "reflectance_percent": 53}, "interband_ε2": {"0.5 eV": 20, "0.75 eV": 8.5, "1 eV": 11, "1.25 eV": 23, "1.5 eV": 33, "2 eV": 22, "3 eV": 14, "5 eV": 8.1}, "plasmonic_quality_−ε1/ε2_at_633_nm": 0.33, "colour_CIELAB": {"L*": 83, "a*": -2, "b*": 8, "C*": 8}, "sunlight_absorbed_by_an_opaque_piece_percent": 37, "daylight_through_a_10_nm_film_percent": 21, "width_of_hyperbolic_range_eV": 0.0, "absorption_of_a_small_sphere_in_water_um2_per_um3": {"400 to 700 nm": 15, "700 to 1350 nm": 4.9}, "mean_interband_ε2_from_800_to_2500_nm": 18}, "ground_state": {"method": "r²SCAN", "program": "dft", "energy_above_hull_meV_per_atom": 10, "magnetic_order": "none"}, "notes_on_the_results": {"notes": ["The free electrons' plasma energy is 6.28 eV (7.0 across c and 4.6 along c). The plasmon is given for light polarised across c, where the crystal conducts best. That polarisation's ε₁ first rises through zero at 1.13 eV, but with an ε₂ of 19 that is too damped to count as a plasmon. The lowest zero that is sharp, or has little loss, is the plasmon at 12.02 eV.", "Up to 8 eV, the mean ε₂ of the transitions between bands has a local peak of 35 at 1.6 eV. For light polarised across c, the ε₂ of the transitions between bands is already over 1 at 0.3 eV, the lowest energy that is looked at, so no onset is given. A clear window, in which it stays under 1 just above the plasmon, is looked for only where the plasmon lies under 5 eV.", "At 633 nm, by axis, ε is −14 + 23i across c and 5.1 + 24i along c. Depending on the polarisation, it reflects 69% across c and 53% along c, a contrast of 16 points.", "The absorption of a small sphere of it in water has no strong, clear peak between 0.5 and 5 eV, but rises to 71 μm² per μm³ by 5 eV. The sphere's plasmon needs ε₁ near −3.5 and a small ε₂.", "From 3.26 eV to 4.70 eV, ε₁ is negative for one polarisation and positive for another, and that is the widest of several such stretches. But to count as hyperbolic it has to be larger in size than ε₂ in both, and no such range is 0.05 eV wide. Within that stretch it comes nearest at 4.12 eV, where ε is −3.6 + 8.0i across c and 2.9 + 11i along c."]}, "run_times": {"this_property": ["r²SCAN single point with independent-particle optics (4 atoms, 800 k-points, 70 bands, k·p interpolation between the k-points): 46 s on 4 vCPUs (AMD EPYC)."]}}